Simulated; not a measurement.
{"formula": "CoGa2O4", "space_group": "Imma", "property": "the gap in a hybrid made for molecules, with unscreened exchange at long range", "method": {"name": "a long-range corrected hybrid, starting from the crystal as relaxed in r²SCAN+U (U = 2.3 eV on Co)", "program": "dft", "settings": {"hybrid": "LC-wPBE"}, "run_in": "LC-ωPBE", "as_run": ["The DFT code calculated the crystal as relaxed in r²SCAN+U, with no atom moved and in its magnetic order, in LC-ωPBE, which has no exact exchange at short range and 100% at long range, on PBE."], "in_general": "CAM-B3LYP (Yanai et al., 2004) and LC-ωPBE (Vydrov and Scuseria, 2006) lack a crystal's screening. Spin–orbit coupling and zero-point motion are left out. Allowing for those, in our tests CAM-B3LYP's gaps were 1 to 3 eV too wide in semiconductors and main-group oxides, and LC-ωPBE's 4 to 5, reaching 5 and 7 with partly filled d shells. CAM-B3LYP was within about 1 eV in alkali halides and alkaline-earth fluorides. The DFT code gives the levels and the moments. Our own scripts find the band edges, taking levels between the k-mesh's points from a like hybrid of shorter range.", "caveats": ["The real crystal is a cubic spinel with somewhat over half its Co on octahedral sites, mixed with Ga, and the rest on tetrahedral ones. This is an ordered model with all of it on octahedral sites, in Imma, whose a and b axes lie at 45° to the cube's."]}, "notes": ["The DFT code calculated the crystal as relaxed in r²SCAN+U, with no atom moved and in its magnetic order, in LC-ωPBE, which has no exact exchange at short range and 100% at long range, on PBE."], "structure": {"cell": {"a": 5.794, "b": 5.935, "c": 8.356}, "sites": [["Co", "4c", 0.25, 0.25, 0.25], ["Ga", "4a", 0, 0, 0], ["Ga", "4e", 0, 0.25, 0.6345], ["O", "8h", 0, 0.0043, 0.235], ["O", "8i", 0.2349, 0.25, 0.9978]], "relaxed_in": "r²SCAN+U (U = 2.3 eV on Co)", "starting_structure": "a calculated one from the Alexandria database"}, "values": {"band_gap_by_LC-ωPBE_in_eV": 8.09}, "notes_on_the_results": {"notes": ["Band gap (LC-ωPBE): 8.09 eV, direct. That is in the zone of the magnetic cell, which is twice as large as the crystal's primitive cell and folds its bands. r²SCAN+U's own gap is 1.70 eV, and direct.", "Moments in LC-ωPBE: Co 2.59 (2.59 before) μB, with a net moment of 0.00 μB per formula unit."]}, "run_times": {"this_calculation": ["LC-ωPBE single point (28 atoms, 24 k-points, spin-polarised): 4.4 min on 16 vCPUs (AMD EPYC).", "The DFT code, double-range-separated hybrid single point with band energies (28 atoms, 24 k-points, bands at 4 k-points, spin-polarised): 15 min on 16 vCPUs (Intel Xeon).", "Together these used 5.3 vCPU-hours."]}}